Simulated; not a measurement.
{"what": "Modifying a surface, as before an etch: added Cl, on bare Ag(111)", "coverage": "6 Cl atoms in the cell, which is 6.9 per nm², or 1/2 for each (1×1) cell of the unreconstructed face", "series": "The coverage changes, through 1, 3, 4, 6, 9, 12 and 18 in the cell.", "method": "Plane-wave PAW DFT in our DFT code, with a smooth cutoff centred on 570 eV, a shifted 4×4 mesh, a dipole correction, and Gaussian smearing of 0.2 eV, extrapolated to zero. Slabs and gases were relaxed in r²SCAN+rVV10. RPBE and rev-vdW-DF2 are single points on the r²SCAN+rVV10 structures and lattice, and of those only rev-vdW-DF2 has dispersion. The cell keeps the untreated lattice, so a modified layer can be strained. Energies have no zero-point, thermal or spin–orbit terms, and none is a barrier. Each slab's energy had a search for lower electronic states, spin-polarised ones included. Each gas is the lowest of a few shapes, in each functional's own lowest spin, which needn't be the measured ground state.", "starting_surface": "Ag₆₀, over 86.3 Å². The slab was cut from the bulk crystal, with 5 atomic layers. The lowest 2 are held at the bulk's places.", "search": "Basin hopping with short anneals, on the learned potentials PET-MAD-XS and PET-MAD-S (1.6), which have no spin, tried 12,867 structures, with the added atoms on the surface, in its bonds and beneath it. The lowest structures on like materials, at a lower coverage (repeated at other sites) and with other added elements were also tried here, first on a learned potential. The surface's own atoms could move, but none was added or lost. A structure didn't count if a molecule had come off, if two like added atoms had bonded, if one lay among the held atoms, or if it stood over 6 Å above the starting top. DFT calculated 16 of them and relaxed 11, with PET-MAD-S choosing the optimiser's steps. DFT ranked them without spin, apart from the few that had a search for lower states. The lowest in this cell needn't be the real surface's form, nor one that it can reach.", "known_errors": "This kind's check against measurements passed for structures, and missed for energies and levels. In r²SCAN+rVV10, 25 bond lengths of adatoms on metals, Si and Ge were off by a mean 1.3% (0.03 Å), and the commonest site was right in all 30 layers, though for I on Ni(100) the lowest structure was a rebuilt one, and not the measured overlayer. It overbound H, O, Cl and I on metals by a mean 12% of the bond to the free atom (0.41 eV in 14 cases, against a mark of 8%), and by 28% in the four with a halogen. On those 14, rev-vdW-DF2 erred by 12% and RPBE by 5%. They take the lowest calculated coverage, which can be below the measured one. In r²SCAN+rVV10, eight changes of a work function, ionisation energy or electron affinity were off by a mean 38% (0.51 eV, against a mark of 25%), and 11 of 12 measured signs were right. The largest error was 87% (2.6 eV), for O on diamond, where the search found a rebuilt layer that the real surface needn't have. Against nine measured enthalpies of reactions among main-group gases, the bare electronic energies were off by a mean 2% (0.16 eV) in r²SCAN+rVV10, 8% in RPBE, 5% in rev-vdW-DF2 and 2% in HSE06. Against four of tungsten's fluorides, which also lack spin–orbit coupling, r²SCAN+rVV10 overbound by a mean 7% (0.9 eV). Removal energies haven't been checked against measurements, and aren't etch rates. They can jump by several eV between coverages, with how well the hole heals. Of about 1,600 whose remaining atoms another calculation also reached, a fifth were over 10% lower with the rest in its lowest known form. RPBE's removal energies can be far below the others'. In one test each on Si, TiN and HfO₂, relaxing the slabs in RPBE at its own volume raised them by 1, 5 and 19% (up to 0.65 eV), which closed under a fifth of that difference. A second search, twice as hard and from another seed, ended over 0.05 eV a cell above or below the first in 3 of 78 plain overlayers, and in 33 of 76 rebuilt layers. Those 33 differed by a median 3% of the mean reaction energy (0.04 eV), and four by over 10%. On the same structures and one k-point, VASP differed from our DFT code by a mean 0.7% in both 173 reaction energies (0.01 eV) and 100 removal energies (0.03 eV). ", "lowest_structure_in_r²SCAN+rVV10": "The added atoms lie on the surface, and break none of its back bonds.", "reaction_energies_eV (negative is downhill)": [{"reaction": "1/2 Cl₂(g) → Cl(surface)", "mean_from_the_starting_surface": {"r²SCAN+rVV10": -1.83, "RPBE": -1.02, "rev-vdW-DF2": -1.5}, "methods_on_its_sign": "they agree", "mean_from_4_to_6_in_the_cell": {"r²SCAN+rVV10": -1.44, "RPBE": -0.53, "rev-vdW-DF2": -1.13}}, {"reaction": "Cl(g) → Cl(surface)", "mean_from_the_starting_surface": {"r²SCAN+rVV10": -3.14, "RPBE": -2.31, "rev-vdW-DF2": -2.91}, "methods_on_its_sign": "they agree"}, {"reaction": "HCl(g) → Cl(surface) + 1/2 H₂(g)", "mean_from_the_starting_surface": {"r²SCAN+rVV10": -0.87, "RPBE": -0.12, "rev-vdW-DF2": -0.64}, "methods_on_its_sign": "they agree"}], "taking_off_an_atom": {"about": "The energy to take one atom of the surface into the gas, alone or with ligands from within 5 Å. PET-MAD-S ranked up to 12 unlike atoms that have enough within that reach, mostly with only their own and the nearest others, and DFT relaxed what the easiest of those left behind. That had no further search, so each value is an upper bound on its reaction's energy in this cell. A lone atom was taken from a modified site. Bonds and moves are net changes, since a like atom can drop into the hole. Only these products were tried.", "from_this_surface": [{"leaves_as": "Ag(g)", "its_unpaired_electrons_in_r²SCAN+rVV10": 1, "energy_eV": {"r²SCAN+rVV10": 3.22, "RPBE": 1.8, "rev-vdW-DF2": 2.79}, "methods_on_the_sign": "they agree", "bonds_cut": {"Ag–Ag": 9, "Ag–Cl": 1}, "net_bonds_gained_by_the_rest": {"Ag–Cl": 2}, "atoms_tried": 3, "largest_move_of_the_rest_Å": 1.86}, {"leaves_as": "AgCl(g)", "its_unpaired_electrons_in_r²SCAN+rVV10": 0, "energy_eV": {"r²SCAN+rVV10": 2.79, "RPBE": 0.81, "rev-vdW-DF2": 2.28}, "methods_on_the_sign": "they agree", "bonds_cut": {"Ag–Ag": 9, "Ag–Cl": 3}, "net_bonds_gained_by_the_rest": {"Ag–Cl": 6}, "its_ligands": "It had 1 of its 1 ligand already.", "atoms_tried": 3, "largest_move_of_the_rest_Å": 2.39}], "from_the_starting_surface": [{"leaves_as": "Ag(g)", "its_unpaired_electrons_in_r²SCAN+rVV10": 1, "energy_eV": {"r²SCAN+rVV10": 3.88, "RPBE": 2.57, "rev-vdW-DF2": 3.41}, "methods_on_the_sign": "they agree", "bonds_cut": {"Ag–Ag": 9}, "atoms_tried": 1, "largest_move_of_the_rest_Å": 0.06}]}, "the_modified_layer": {"about": "All in r²SCAN+rVV10, as means over each group. For the surface's own atoms, two numbers are the values before and after the modification. Bonds are judged by distance. A back bond joins two of the starting surface's atoms, other than H and terminal groups, and counts as broken once it's 25% longer or another atom has gone into it. ICOHP (more negative for a stronger covalent bond, and not a bond energy) and the bond order ICOBI come from our DFT code's own, still provisional projection, and compare only between bonds of the same elements. Bader's charges are left out where their basins are in doubt. Löwdin's depend on the projection, and show only trends.", "added_atoms": [{"atoms": "3 Cl, bonded to 2 Ag", "height_over_those_Å": 2.0, "Bader_charge_e": -0.48, "Löwdin_charge_e": -0.49, "Cl–Ag": {"length_Å": 2.501, "ICOHP_eV": -1.28, "ICOBI": 0.21}}, {"atoms": "3 Cl, bonded to 3 Ag, in an fcc hollow", "height_over_those_Å": 1.91, "Bader_charge_e": -0.48, "Löwdin_charge_e": -0.48, "Cl–Ag": {"length_Å": 2.584, "range_Å": [2.46, 2.65], "ICOHP_eV": -1.04, "ICOBI": 0.17}}], "lowest_and_highest_added_atom_over_the_starting_top_Å": [1.96, 1.97], "mean_distance_to_the_nearest_like_added_atom_Å": {"Cl": 3.58}, "the_surface's_atoms": [{"atoms": "9 Ag, bonded to 1 Cl of the added atoms", "rise_Å": -0.05, "Bader_charge_e": [-0.02, 0.2], "change_of_Löwdin_charge_e": 0.24, "back_bonds_an_atom": {"before": 9.0, "kept": 9.0}, "kept_back_bonds": {"to": "Ag", "length_Å": [2.881, 2.861], "ICOHP_eV": [-0.62, -0.6], "ICOBI": [0.099, 0.09]}}, {"atoms": "3 Ag, bonded to 2 Cl of the added atoms", "rise_Å": 0.13, "Bader_charge_e": [-0.02, 0.3], "change_of_Löwdin_charge_e": 0.32, "back_bonds_an_atom": {"before": 9.0, "kept": 9.0}, "kept_back_bonds": {"to": "Ag", "length_Å": [2.881, 2.934], "ICOHP_eV": [-0.62, -0.51], "ICOBI": [0.099, 0.078]}}], "broken_back_bonds_in_the_cell": 0}, "levels_eV": {"work_function_before_and_after": {"r²SCAN+rVV10": [4.5, 6.51], "RPBE": [4.26, 6.21], "rev-vdW-DF2": [4.74, 6.51]}, "its_change": {"r²SCAN+rVV10": 2.01, "RPBE": 1.95, "rev-vdW-DF2": 1.77}}, "other_structures": {"others_that_r²SCAN+rVV10_relaxed_to_within_0.01_to_0.2_eV_a_cell": 7, "some_with_other_sites_or_bonds (which needn't be the next lowest)": [{"r²SCAN+rVV10_energy_above_this_one_eV_a_cell": 0.03, "added_atoms": "3 Cl bonded to 2 Ag; 3 Cl bonded to 3 Ag. Broken bonds of the surface's own: 24. New ones: 24."}, {"r²SCAN+rVV10_energy_above_this_one_eV_a_cell": 0.03, "added_atoms": "4 Cl bonded to 3 Ag, in an hcp hollow; 2 Cl bonded to 3 Ag, in an fcc hollow. Broken bonds of the surface's own: 0."}]}, "structure": {"about": "Relaxed in r²SCAN+rVV10, in Cartesian Å, and without its 36 deepest atoms.", "cell": [[9.985, 0.0, 0.0], [-4.993, 8.648, 0.0], [0.0, 0.0, 29.0]], "added": ["Cl 4.78 2.54 13.36", "Cl -2.14 4.32 13.36", "Cl 4.78 6.09 13.36", "Cl 7.97 0.57 13.35", "Cl 1.47 4.31 13.35", "Cl -2.00 8.06 13.35"], "others": ["Ag 6.67 2.83 11.52", "Ag -3.32 5.79 11.52", "Ag 4.11 4.31 11.52", "Ag 1.67 2.81 11.36", "Ag 1.67 5.80 11.36", "Ag -0.81 7.15 11.36", "Ag -0.81 1.47 11.36", "Ag -3.39 8.64 11.36", "Ag 1.60 8.62 11.35", "Ag -0.75 4.31 11.32", "Ag 4.10 1.34 11.32", "Ag 4.10 7.27 11.31", "Ag 5.81 4.31 9.14", "Ag 0.82 1.42 9.06", "Ag 0.82 7.19 9.06", "Ag 8.29 2.87 9.06", "Ag 3.33 2.89 9.06", "Ag -1.70 5.75 9.06", "Ag 5.83 1.45 9.06", "Ag 3.33 5.73 9.05", "Ag 5.83 7.17 9.05", "Ag 0.82 4.31 9.02", "Ag -1.67 8.64 9.01", "Ag 3.32 8.63 9.01"]}, "run_times": ["r²SCAN+rVV10 relaxation of the starting surface in our DFT code, with other functionals' single points (60 atoms): 1,035 s on 16 vCPUs (AMD EPYC).", "r²SCAN+rVV10 relaxations of a gas in our DFT code, with other functionals' single points, 6 runs (1 to 2 atoms): 29 to 343 s each on 8 vCPUs (AMD EPYC).", "relaxations with the treatment undone, on the learned potential PET-MAD-S (1.6): 62 s on 32 vCPUs (AMD EPYC 9755).", "r²SCAN+rVV10 relaxations of the surfaces that products leave behind, in our DFT code, with other functionals' single points, 2 runs (59 to 64 atoms): 558 to 2,003 s each on 32 vCPUs (AMD EPYC).", "basin hopping on the learned potentials PET-MAD-XS and PET-MAD-S (1.6), 2 runs (66 atoms): 695 to 842 s each on 16 vCPUs (AMD EPYC).", "r²SCAN+rVV10 relaxations of a coverage's candidates in our DFT code, with other functionals' single points (66 atoms): 3,913 s on 32 vCPUs (AMD EPYC).", "relaxations with a learned potential, and not DFT, 5 runs (66 atoms): 1 to 2 s each on one shared H100."]}